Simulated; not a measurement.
{"formula": "BiCu2Se3", "space_group": "C2/m", "property": "plasma frequency and Fermi velocity", "method": {"name": "r²SCAN+rVV10", "program": "The DFT code and BoltzTraP2 26.3.1", "known_error": "In our tests on 28 metals, its plasma frequencies missed the measured ones by 13% in the median and were mostly too high, most of all in the magnets Fe and FeSn, at 1.7 and 2.6 times the measured."}, "notes": ["BoltzTraP2 interpolated the bands from 1662 irreducible k-points. The sums over the Fermi surface are at 300 K, without spin–orbit coupling. The plasma frequency is Drude's, unscreened. All electrons are taken to have one mean free path λ, which isn't calculated. Correlations that make electrons heavier are left out."], "values": {"plasma_frequency_eV": 2.22, "rms_fermi_velocity_1e5_m_per_s": 2.51, "resistivity_times_mean_free_path_1e-16_ohm_m2": 26.4, "lowest_plasma_frequency_eV": 1.53, "highest_plasma_frequency_eV": 3.01, "resistivity_times_mean_free_path_along_best_axis_1e-16_ohm_m2": 14.9, "resistivity_times_mean_free_path_along_worst_axis_1e-16_ohm_m2": 52.2}, "structure": {"cell": {"a": 22.09, "b": 3.947, "c": 6.632, "beta": 106.15}, "sites": [["Bi", "4i", 0.138, 0, 0.448], ["Cu", "4i", 0.2166, 0, 0.8946], ["Cu", "4i", 0.4499, 0, 0.3504], ["Se", "4i", 0.1009, 0, 0.8255], ["Se", "4i", 0.2557, 0, 0.2731], ["Se", "4i", 0.4508, 0, 0.7365]], "relaxed_in": "r²SCAN+rVV10", "starting_structure": "a calculated one from the Alexandria database"}, "ground_state": {"method": "r²SCAN+rVV10", "program": "dft", "energy_above_hull_meV_per_atom": 100, "magnetic_order": "none"}, "notes_on_the_results": {"notes": ["The plasma frequency is 3.01 eV along b, 1.83 at 6° from the normal to the ab plane and 1.53 at 6° from a, with a root mean square of 2.22. On their own k-mesh, these sums have 0.69 states per eV and atom at the Fermi level.", "The resistivity times λ is 14.9 × 10⁻¹⁶ Ω m² along b, 36.8 at 7° from the normal to the ab plane and 52.2 at 7° from a, with a harmonic mean of 26.4."]}, "run_times": {"this_property": ["r²SCAN+rVV10 single point with band energies, 8 runs (12 atoms, 160 k-points): from 26 s (bands at 86 k-points) to 80 s (bands at 831 k-points) on 16 vCPUs (Intel Xeon), summing to 6.7 min.", "BoltzTraP2, band interpolation and Boltzmann transport, 4 runs (12 atoms, 7 bands): from 3 s (86 irreducible k-points) to 18 s (1,662 irreducible k-points) on 4 vCPUs (AMD EPYC), summing to 27 s.", "Together these used 1.8 vCPU-hours."]}}